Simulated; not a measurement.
{"formula": "PrCuSe2", "space_group": "P2_1/c", "property": "infrared spectrum", "method": {"name": "r²SCAN, from the harmonic vibrations at Γ and the Born charges", "program": "our DFT code", "known_error": "In our tests of r²SCAN on 200 measured infrared and Raman lines of 41 crystals, half of the frequencies were within 1.6% and nine in ten within 7%, soft ones worst, but no intensity was compared with a measurement; none of those tests used our PAW files with 4f in the core."}, "notes": ["By symmetry, the optical modes are 12Ag + 12Bg, seen in Raman spectra alone; and 11Au + 10Bu, seen in infrared spectra alone.", "Only a few kinds of bond are examined in naming a mode's motion, so it may also stretch others.", "The lines are at their harmonic, transverse frequencies. Stability away from Γ wasn't calculated. Intensities are areas, averaged over directions and for a mole of the formula as it's written. A relative one has the largest as 100, and is null where symmetry forbids the line. Brackets give the direction of the field that is absorbed. Only the main shares of the kinetic energy are given.", "The remaining notes are on the crystal's structure and ground state.", "Pr is calculated as trivalent, with its 4f electrons held in the core, so their moment and levels are left out. Its PAW file is pslibrary's, regenerated with an added f projector that was set by agreement with VASP.", "r²SCAN puts Cu's and Ag's filled d levels too high, so such a compound's gap is typically 0.6 to 1.1 eV too narrow, and can close."], "caution": "Some of these results are doubtful; see the notes after them.", "values": {"infrared_active_lines": 21, "strongest_line_cm-1": 161, "its_intensity_km_per_mol": 126, "total_intensity_km_per_mol": 951, "highest_polar_longitudinal_frequency_cm-1": 214, "lines": [{"frequency_cm-1": 59, "symmetry": "Ag", "relative_intensity": null, "raman_active": true, "kinetic_energy": "Cu 74%, Se 17%"}, {"frequency_cm-1": 60, "symmetry": "Au (∥ b)", "relative_intensity": 0, "raman_active": false, "kinetic_energy": "Cu 61%, Pr 20%, Se 19%"}, {"frequency_cm-1": 66, "symmetry": "Bg", "relative_intensity": null, "raman_active": true, "kinetic_energy": "Pr 68%, Se 23%"}, {"frequency_cm-1": 68, "symmetry": "Bu (⊥ b)", "relative_intensity": 25, "raman_active": false, "kinetic_energy": "Cu 40%, Se 39%, Pr 22%"}, {"frequency_cm-1": 73, "symmetry": "Au (∥ b)", "relative_intensity": 0, "raman_active": false, "kinetic_energy": "Pr 58%, Se 22%, Cu 20%"}, {"frequency_cm-1": 75, "symmetry": "Bu (⊥ b)", "relative_intensity": 0, "raman_active": false, "kinetic_energy": "Cu 80%"}, {"frequency_cm-1": 77, "symmetry": "Bg", "relative_intensity": null, "raman_active": true, "kinetic_energy": "Cu 90%", "motion": "stretches Cu–Se"}, {"frequency_cm-1": 78, "symmetry": "Ag", "relative_intensity": null, "raman_active": true, "kinetic_energy": "Pr 71%, Se 23%"}, {"frequency_cm-1": 82, "symmetry": "Ag", "relative_intensity": null, "raman_active": true, "kinetic_energy": "Cu 51%, Se 29%, Pr 21%"}, {"frequency_cm-1": 89, "symmetry": "Au (∥ b)", "relative_intensity": 7, "raman_active": false, "kinetic_energy": "Cu 50%, Se 35%, Pr 15%"}, {"frequency_cm-1": 89, "symmetry": "Bg", "relative_intensity": null, "raman_active": true, "kinetic_energy": "Pr 59%, Se 21%, Cu 19%"}, {"frequency_cm-1": 90, "symmetry": "Ag", "relative_intensity": null, "raman_active": true, "kinetic_energy": "Pr 50%, Se 32%, Cu 18%"}, {"frequency_cm-1": 92, "symmetry": "Au (∥ b)", "relative_intensity": 10, "raman_active": false, "kinetic_energy": "Pr 51%, Cu 34%"}, {"frequency_cm-1": 94, "symmetry": "Bg", "relative_intensity": null, "raman_active": true, "kinetic_energy": "Cu 39%, Pr 38%, Se 23%"}, {"frequency_cm-1": 95, "symmetry": "Ag", "relative_intensity": null, "raman_active": true, "kinetic_energy": "Cu 42%, Se 36%, Pr 23%"}, {"frequency_cm-1": 97, "symmetry": "Bu (⊥ b)", "relative_intensity": 47, "raman_active": false, "kinetic_energy": "Pr 38%, Cu 31%, Se 31%"}, {"frequency_cm-1": 105, "symmetry": "Au (∥ b)", "relative_intensity": 10, "raman_active": false, "kinetic_energy": "Pr 56%, Cu 35%"}, {"frequency_cm-1": 107, "symmetry": "Bg", "relative_intensity": null, "raman_active": true, "kinetic_energy": "Cu 48%, Se 43%"}, {"frequency_cm-1": 121, "symmetry": "Ag", "relative_intensity": null, "raman_active": true, "kinetic_energy": "Se 47%, Pr 47%"}, {"frequency_cm-1": 127, "symmetry": "Bu (⊥ b)", "relative_intensity": 68, "raman_active": false, "kinetic_energy": "Se 74%, Cu 20%"}, {"frequency_cm-1": 128, "symmetry": "Bg", "relative_intensity": null, "raman_active": true, "kinetic_energy": "Pr 74%, Se 17%"}, {"frequency_cm-1": 130, "symmetry": "Ag", "relative_intensity": null, "raman_active": true, "kinetic_energy": "Se 91%"}, {"frequency_cm-1": 135, "symmetry": "Bu (⊥ b)", "relative_intensity": 18, "raman_active": false, "kinetic_energy": "Se 63%, Cu 32%", "motion": "stretches Cu–Se"}, {"frequency_cm-1": 136, "symmetry": "Au (∥ b)", "relative_intensity": 88, "raman_active": false, "kinetic_energy": "Se 70%, Cu 21%", "motion": "stretches Cu–Se"}, {"frequency_cm-1": 141, "symmetry": "Ag", "relative_intensity": null, "raman_active": true, "kinetic_energy": "Se 68%, Pr 29%"}, {"frequency_cm-1": 142, "symmetry": "Au (∥ b)", "relative_intensity": 31, "raman_active": false, "kinetic_energy": "Se 87%", "motion": "stretches Cu–Se"}, {"frequency_cm-1": 152, "symmetry": "Bu (⊥ b)", "relative_intensity": 27, "raman_active": false, "kinetic_energy": "Pr 81%"}, {"frequency_cm-1": 156, "symmetry": "Au (∥ b)", "relative_intensity": 41, "raman_active": false, "kinetic_energy": "Se 78%", "motion": "stretches Cu–Se"}, {"frequency_cm-1": 156, "symmetry": "Bg", "relative_intensity": null, "raman_active": true, "kinetic_energy": "Se 69%, Cu 25%"}, {"frequency_cm-1": 157, "symmetry": "Bu (⊥ b)", "relative_intensity": 98, "raman_active": false, "kinetic_energy": "Se 51%, Cu 35%", "motion": "stretches Cu–Se"}, {"frequency_cm-1": 157, "symmetry": "Ag", "relative_intensity": null, "raman_active": true, "kinetic_energy": "Se 46%, Cu 40%", "motion": "stretches Cu–Se"}, {"frequency_cm-1": 161, "symmetry": "Bu (⊥ b)", "relative_intensity": 100, "raman_active": false, "kinetic_energy": "Se 65%, Pr 34%"}, {"frequency_cm-1": 161, "symmetry": "Ag", "relative_intensity": null, "raman_active": true, "kinetic_energy": "Se 53%, Cu 41%", "motion": "stretches Cu–Se"}, {"frequency_cm-1": 165, "symmetry": "Au (∥ b)", "relative_intensity": 79, "raman_active": false, "kinetic_energy": "Se 71%, Pr 21%"}, {"frequency_cm-1": 166, "symmetry": "Bg", "relative_intensity": null, "raman_active": true, "kinetic_energy": "Se 81%"}, {"frequency_cm-1": 171, "symmetry": "Bg", "relative_intensity": null, "raman_active": true, "kinetic_energy": "Se 75%, Cu 23%", "motion": "stretches Cu–Se"}, {"frequency_cm-1": 174, "symmetry": "Bu (⊥ b)", "relative_intensity": 66, "raman_active": false, "kinetic_energy": "Se 84%", "motion": "stretches Cu–Se"}, {"frequency_cm-1": 176, "symmetry": "Bg", "relative_intensity": null, "raman_active": true, "kinetic_energy": "Se 76%", "motion": "stretches Cu–Se"}, {"frequency_cm-1": 177, "symmetry": "Au (∥ b)", "relative_intensity": 9, "raman_active": false, "kinetic_energy": "Se 62%, Cu 33%", "motion": "stretches Cu–Se"}, {"frequency_cm-1": 177, "symmetry": "Ag", "relative_intensity": null, "raman_active": true, "kinetic_energy": "Se 80%, Pr 18%"}, {"frequency_cm-1": 182, "symmetry": "Bg", "relative_intensity": null, "raman_active": true, "kinetic_energy": "Se 82%, Cu 15%", "motion": "stretches Cu–Se"}, {"frequency_cm-1": 184, "symmetry": "Ag", "relative_intensity": null, "raman_active": true, "kinetic_energy": "Se 78%, Cu 15%", "motion": "stretches Cu–Se"}, {"frequency_cm-1": 189, "symmetry": "Au (∥ b)", "relative_intensity": 27, "raman_active": false, "kinetic_energy": "Se 89%"}, {"frequency_cm-1": 190, "symmetry": "Bu (⊥ b)", "relative_intensity": 3, "raman_active": false, "kinetic_energy": "Se 84%", "motion": "stretches Cu–Se"}, {"frequency_cm-1": 191, "symmetry": "Bg", "relative_intensity": null, "raman_active": true, "kinetic_energy": "Se 83%, Pr 16%"}]}, "structure": {"cell": {"a": 6.788, "b": 7.527, "c": 7.216, "beta": 96.86}, "sites": [["Pr", "4e", 0.1921, 0.048, 0.3], ["Cu", "4e", 0.4309, 0.6572, 0.4513], ["Se", "4e", 0.086, 0.7237, 0.4979], ["Se", "4e", 0.4065, 0.1135, 0.7229]], "relaxed_in": "r²SCAN", "starting_structure": "a measured one from the Crystallography Open Database"}, "ground_state": {"method": "r²SCAN", "program": "our DFT code", "energy_above_hull_meV_per_atom": 0, "magnetic_order_without_4f_moments": "none"}, "notes_on_the_results": {"notes": ["The second strongest line, at 157 cm⁻¹, is 98% as strong as the strongest, so a small error could make them change places.", "The Born charges, as means over directions and each element's atoms, are 4.35 for Pr, 0.85 for Cu and −2.60 for Se. A line's dipole needn't follow from the mean Born charges, since their principal values run from 0.60 to 1.20 for Cu and from −3.16 to −1.89 for Se."]}, "run_times": {"this_property": ["Our DFT code, r²SCAN DFPT Γ-point phonons, permittivity and Born charges with their ground state (16 atoms, 60 k-points, 576-point k-mesh for the field's response in a reduced basis): 5.7 min on one H100 GPU."]}}